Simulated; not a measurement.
{"formula": "Cs2KMnF6", "space_group": "Fm-3m", "property": "the elastic constants, and the bulk, shear and Young's moduli", "method": {"name": "small strains, starting from the crystal as relaxed in optB86b-vdW", "program": "VASP 6.6.1", "run_in": "optB86b-vdW", "as_run": ["VASP strained the relaxed crystal, in optB86b-vdW."], "in_general": "The cell is strained slightly along each independent direction, its atoms are relaxed, and the elastic constants are read from the stresses, in the ground state's own method and magnetic order. The moduli are Hill's means for a dense polycrystal at 0 K. They say how a perfect crystal gives at first, and nothing of when it yields or breaks. Our DFT code, VASP or ABINIT gives the forces and stresses, and our own scripts fit the constants to them. Outside our DFT code they also relax the atoms, and they correct VASP's stress for its cutoff."}, "notes": ["VASP strained the relaxed crystal, in optB86b-vdW."], "caution": "Some of these results are doubtful; see the notes after them.", "values": {"bulk_modulus_in_GPa": null, "shear_modulus_in_GPa": null, "Young's_modulus_in_GPa": null}, "structure": {"cell": {"a": 9.028}, "sites": [["Cs", "8c", 0.25, 0.25, 0.25], ["K", "4a", 0, 0, 0], ["Mn", "4b", 0.5, 0.5, 0.5], ["F", "24e", 0.2835, 0, 0]], "relaxed_in": "optB86b-vdW", "starting_structure": "a calculated one from the Materials Project"}, "notes_on_the_results": {"notes": ["Stiffness: no reliable result. A strained cell lies 1.5 meV per atom lower than it would if its stress were linear in the strain, so the stresses give no reliable elastic constants. That can happen where a strain lets an open shell's orbitals or spins settle into another state, or where the crystal is near an instability.", "A linear fit to the stresses all the same gives, in GPa, C₁₁ = −10.8, C₁₂ = 62.9, C₄₄ = 15.5 (atoms relaxed under strains of about 1%, averaged over magnetic domains). By those the crystal would be mechanically unstable. These numbers may be far off, and don't count as results."]}, "run_times": {"this_calculation": ["The learned potential PET-OMat, finite-difference Hessian to precondition DFT's relaxation, 5 runs (10 atoms): 10 to 11 s each on 4 vCPUs (AMD EPYC), summing to 51 s.", "VASP, optB86b-vdW relaxation in a fixed cell for the elastic constants, 5 runs (10 atoms, 9×9×9 k-mesh, spin-polarised): from 6.0 min (1 step) to 2.8 h (11 steps) on 16 vCPUs, summing to 5.6 h.", "VASP, optB86b-vdW single point for the elastic constants (10 atoms, 9×9×9 k-mesh, spin-polarised): 6.2 min on 16 vCPUs (AMD EPYC).", "Together these used 92 vCPU-hours."]}}